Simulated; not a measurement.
{"material": "amorphous La₀.₇Y₀.₃O₁.₂₉N₀.₁₄ on SiGe₃", "family": "amorphous insulators on silicon, germanium and other cubic channels", "design": {"channel": "SiGe3", "host": "La", "guest": "Y", "share": 0.3, "nitrogen": 0.1}, "what": "one cell of amorphous La₀.₇Y₀.₃O₁.₂₉N₀.₁₄", "formula": "La28Y12N6O51", "method": "Quenched from the melt with the learned potential PET-MAD, which also gave the vibrations, and relaxed with its cell in r²SCAN (our DFT code). The gap with vibrations is from one snapshot, so its difference from the gap at rest is noisy. A gap is at Γ. It passes over one filled level for every 20 anions, and up to as many empty ones that are spread over fewer than ten atoms. The optical permittivity is from r²SCAN in VASP.", "check_against_measurements": {"summary": "This method failed its check, against internal photoemission from one group on 12 channels and photoemission from seven groups on silicon. Between channels, a change in the insulator's conduction edge over the channel's valence edge was 0.68 eV off (root mean square), where 0.5 was allowed and predicting no change gives 0.70. A change of insulator was 0.69 eV off for electrons, against 0.64, and 0.87 for holes, against 0.92. Without silica, both were about twice as far off as predicting no change. Against internal photoemission, the conduction edges of insulators other than silica lay 0.5 eV too low on silicon, on average, and 0.5 eV too high on germanium. Barriers for holes were 0.7 eV too high on average, and Al₂O₃'s and HfO₂'s on silicon 0.9 to 2.3 eV too high. Nine of the alloy channels weren't compared, SiGe among them. The channel's gap, which the barrier for electrons subtracts, is unchecked, as are the density, the permittivity and the bonds.", "properties": {}}, "caveats": ["By our own rule, a cell is partly crystallised if its cations' strongest Bragg peak is over half a perfect crystal's. Glassy ones have 0.15 to 0.4 of it, and some lie between.", "The hybrid's gaps of these glasses can miss those of real films by about 2 eV either way. Silica's is 9.9 eV against a measured 8.9 (Afanas'ev and Stesmans, 2000)."], "quench_ps": 13.8, "partly_crystallised": false, "density_g_cm3": 5.483, "optical_permittivity_zz": 4.171, "gap_ev": {"r2scan": 2.617, "hse06": 3.396, "dielectric_dependent_pbe0": 4.044, "dielectric_dependent_pbe0_with_vibrations": 3.649}, "cations": {"La": {"anions_around": 5.679, "median_bond_angstrom": 2.447}, "Y": {"anions_around": 5.5, "median_bond_angstrom": 2.268}}, "largest_force_left_ev_angstrom": 0.055, "structure_from_learned_potential": {"lattice_angstrom": [[12.079, 0.0, 0.0], [0.0, 12.079, 0.0], [0.0, 0.0, 12.079]], "sites_fractional": [["O", 0.4807, 0.357, 0.0834], ["O", 0.5979, 0.6994, 0.4844], ["O", 0.7522, 0.1617, 0.2047], ["O", 0.2272, 0.2938, 0.3376], ["La", 0.9632, 0.8671, 0.5401], ["Y", 0.0295, 0.6716, 0.9327], ["O", 0.2884, 0.6424, 0.5519], ["La", 0.8102, 0.111, 0.5861], ["La", 0.8485, 0.0571, 0.0681], ["O", 0.0226, 0.0191, 0.1482], ["O", 0.885, 0.4826, 0.4051], ["La", 0.9939, 0.386, 0.6138], ["O", 0.662, 0.2545, 0.9588], ["O", 0.4227, 0.4185, 0.5429], ["O", 0.9713, 0.3193, 0.1896], ["La", 0.3443, 0.0842, 0.9386], ["Y", 0.1449, 0.6668, 0.6668], ["O", 0.3198, 0.3611, 0.858], ["La", 0.1695, 0.1711, 0.4617], ["Y", 0.3314, 0.3261, 0.1892], ["O", 0.4512, 0.6555, 0.0051], ["O", 0.6646, 0.4995, 0.9662], ["La", 0.5121, 0.3812, 0.8982], ["N", 0.4056, 0.4838, 0.2779], ["La", 0.5341, 0.3624, 0.389], ["La", 0.3033, 0.6423, 0.1882], ["Y", 0.6013, 0.6435, 0.8661], ["O", 0.4434, 0.8787, 0.5385], ["La", 0.2609, 0.8309, 0.4567], ["O", 0.9304, 0.8088, 0.0176], ["O", 0.1838, 0.386, 0.0815], ["Y", 0.7904, 0.7444, 0.1312], ["Y", 0.5941, 0.2231, 0.1298], ["La", 0.0939, 0.1935, 0.0891], ["La", 0.5698, 0.5309, 0.143], ["La", 0.3342, 0.3115, 0.6745], ["Y", 0.0004, 0.6306, 0.3864], ["N", 0.6987, 0.7488, 0.7392], ["La", 0.8198, 0.6281, 0.6481], ["O", 0.2845, 0.1518, 0.1122], ["O", 0.7538, 0.9141, 0.1755], ["Y", 0.5278, 0.7937, 0.354], ["La", 0.564, 0.8987, 0.0161], ["La", 0.8294, 0.8508, 0.8403], ["La", 0.6399, 0.1176, 0.8222], ["O", 0.0683, 0.8118, 0.3794], ["O", 0.1771, 0.3477, 0.5628], ["O", 0.5201, 0.253, 0.7438], ["O", 0.3131, 0.145, 0.5905], ["O", 0.7277, 0.9882, 0.9371], ["O", 0.1645, 0.121, 0.9041], ["N", 0.9896, 0.5027, 0.9784], ["O", 0.4548, 0.7237, 0.7683], ["O", 0.5059, 0.9646, 0.8386], ["O", 0.7906, 0.2236, 0.7415], ["La", 0.8277, 0.3223, 0.3192], ["La", 0.7261, 0.0199, 0.3276], ["O", 0.5433, 0.9742, 0.3399], ["O", 0.8539, 0.7132, 0.4773], ["La", 0.0162, 0.1419, 0.7888], ["O", 0.69, 0.7546, 0.983], ["N", 0.6754, 0.4306, 0.2708], ["O", 0.0457, 0.3382, 0.7925], ["O", 0.9629, 0.7127, 0.7605], ["Y", 0.0403, 0.4816, 0.1577], ["Y", 0.7253, 0.5897, 0.3874], ["O", 0.6483, 0.692, 0.2457], ["O", 0.5621, 0.5013, 0.748], ["O", 0.1388, 0.8363, 0.6124], ["O", 0.2909, 0.0251, 0.3948], ["O", 0.936, 0.1903, 0.9573], ["O", 0.9312, 0.6654, 0.2154], ["O", 0.627, 0.0253, 0.6289], ["O", 0.8271, 0.4521, 0.7242], ["O", 0.4708, 0.2099, 0.2762], ["O", 0.0436, 0.5695, 0.562], ["La", 0.0608, 0.8304, 0.1786], ["La", 0.4814, 0.6006, 0.5985], ["O", 0.9962, 0.1934, 0.5808], ["O", 0.9065, 0.9825, 0.7103], ["N", 0.3587, 0.8022, 0.2835], ["La", 0.2516, 0.4761, 0.4275], ["O", 0.1838, 0.6093, 0.8383], ["La", 0.8445, 0.3797, 0.9097], ["La", 0.6664, 0.3602, 0.6491], ["Y", 0.1573, 0.4311, 0.9034], ["La", 0.466, 0.0629, 0.5078], ["N", 0.1506, 0.5719, 0.2874], ["O", 0.7014, 0.2343, 0.4707], ["O", 0.3534, 0.9139, 0.0152], ["O", 0.1672, 0.7248, 0.0506], ["La", 0.3223, 0.7486, 0.9103], ["O", 0.8747, 0.001, 0.4393], ["O", 0.6532, 0.49, 0.5186], ["Y", 0.5543, 0.8619, 0.6886], ["La", 0.3775, 0.0186, 0.2249], ["O", 0.5149, 0.0748, 0.0686]]}, "structure_after_r2scan": {"lattice_angstrom": [[11.895, 0.088, -0.059], [0.088, 12.169, -0.012], [-0.059, -0.012, 12.253]], "sites_fractional": [["O", 0.4745, 0.3582, 0.0811], ["O", 0.597, 0.6325, 0.4777], ["O", 0.7581, 0.1669, 0.2061], ["O", 0.2212, 0.297, 0.3341], ["La", 0.957, 0.8647, 0.5389], ["Y", 0.0272, 0.671, 0.94], ["O", 0.277, 0.637, 0.5575], ["La", 0.8015, 0.1167, 0.5798], ["La", 0.8443, 0.0605, 0.0684], ["O", 0.0175, 0.0214, 0.148], ["O", 0.9099, 0.497, 0.3178], ["La", 0.9783, 0.3891, 0.6101], ["O", 0.6624, 0.2631, 0.9625], ["O", 0.4396, 0.4247, 0.5515], ["O", 0.9746, 0.3045, 0.1929], ["La", 0.3455, 0.0796, 0.9486], ["Y", 0.1321, 0.6642, 0.671], ["O", 0.3155, 0.3687, 0.8524], ["La", 0.169, 0.1784, 0.4551], ["Y", 0.3304, 0.3217, 0.1895], ["O", 0.4502, 0.6327, 0.001], ["O", 0.6672, 0.5044, 0.9724], ["La", 0.5051, 0.3943, 0.9023], ["N", 0.4036, 0.4744, 0.2804], ["La", 0.5329, 0.3511, 0.3885], ["La", 0.3031, 0.636, 0.1964], ["Y", 0.6054, 0.6477, 0.8706], ["O", 0.4639, 0.8458, 0.5414], ["La", 0.2613, 0.833, 0.4624], ["O", 0.9299, 0.8152, 0.0102], ["O", 0.1813, 0.3783, 0.0815], ["Y", 0.7906, 0.7514, 0.1299], ["Y", 0.5986, 0.233, 0.1321], ["La", 0.0941, 0.1907, 0.0908], ["La", 0.5682, 0.5276, 0.1497], ["La", 0.3359, 0.3148, 0.6725], ["Y", 0.0061, 0.6425, 0.3787], ["N", 0.6969, 0.7588, 0.7373], ["La", 0.8135, 0.6316, 0.6452], ["O", 0.2839, 0.1441, 0.12], ["O", 0.735, 0.9183, 0.1597], ["Y", 0.5355, 0.7764, 0.3719], ["La", 0.5732, 0.9094, 0.0173], ["La", 0.8341, 0.8572, 0.8352], ["La", 0.6389, 0.1306, 0.8226], ["O", 0.0746, 0.8193, 0.384], ["O", 0.1709, 0.3452, 0.5612], ["O", 0.5212, 0.2701, 0.7502], ["O", 0.3304, 0.1563, 0.575], ["O", 0.733, 0.9958, 0.9267], ["O", 0.1612, 0.1179, 0.9055], ["N", 0.9843, 0.5054, 0.9919], ["O", 0.4532, 0.7344, 0.783], ["O", 0.4979, 0.9828, 0.8455], ["O", 0.7878, 0.2358, 0.7312], ["La", 0.8447, 0.3139, 0.3276], ["La", 0.719, 0.0233, 0.3205], ["O", 0.5439, 0.9579, 0.3455], ["O", 0.8488, 0.7046, 0.4697], ["La", 0.0095, 0.1496, 0.7993], ["O", 0.6921, 0.76, 0.9795], ["N", 0.67, 0.4126, 0.2711], ["O", 0.0453, 0.3391, 0.7885], ["O", 0.9604, 0.7139, 0.7608], ["Y", 0.0354, 0.471, 0.1708], ["Y", 0.7406, 0.5695, 0.3774], ["O", 0.6591, 0.6824, 0.2478], ["O", 0.5648, 0.5147, 0.7479], ["O", 0.1339, 0.8305, 0.6141], ["O", 0.287, 0.0203, 0.3924], ["O", 0.9316, 0.1939, 0.9583], ["O", 0.9417, 0.7105, 0.2188], ["O", 0.6228, 0.0287, 0.6433], ["O", 0.8169, 0.4684, 0.7441], ["O", 0.4693, 0.2086, 0.2732], ["O", 0.028, 0.5707, 0.56], ["La", 0.0689, 0.8404, 0.1793], ["La", 0.4643, 0.6181, 0.6108], ["O", 0.9568, 0.2306, 0.5057], ["O", 0.9109, 0.9944, 0.6996], ["N", 0.3675, 0.7856, 0.2994], ["La", 0.2527, 0.4736, 0.4282], ["O", 0.1773, 0.6081, 0.8409], ["La", 0.8351, 0.3908, 0.9193], ["La", 0.6649, 0.3786, 0.6535], ["Y", 0.1518, 0.4298, 0.9072], ["La", 0.4834, 0.0638, 0.5051], ["N", 0.1541, 0.5695, 0.2898], ["O", 0.6523, 0.1762, 0.456], ["O", 0.3607, 0.9099, 0.0298], ["O", 0.1684, 0.7223, 0.0524], ["La", 0.3205, 0.7423, 0.9241], ["O", 0.857, 0.9926, 0.4453], ["O", 0.7733, 0.4399, 0.5103], ["Y", 0.5488, 0.8722, 0.7041], ["La", 0.3827, 0.0119, 0.2301], ["O", 0.5222, 0.082, 0.0745]]}, "run_times": ["r²SCAN and HSE06 on the channel's crystal in our DFT code (8 atoms): 227 s on 16 vCPUs (AMD EPYC).", "melt, quench and vibrations of the glass with PET-MAD, 6 runs (97 atoms): 717 to 2,381 s each on 4 vCPUs (AMD EPYC, Intel Xeon).", "r²SCAN relaxation of the glass in our DFT code, 6 runs (97 atoms): 294 to 892 s each on 16 vCPUs (AMD EPYC, Intel Xeon).", "levels of the glass in our DFT code, once with HSE06 and twice with dielectric-dependent PBE0, 6 runs (97 atoms): 298 to 905 s each on 16 vCPUs (AMD EPYC, Intel Xeon).", "melt and quench of the insulator on the channel with PET-MAD, 10 runs (215 atoms): 1,024 to 1,356 s each on 16 vCPUs (AMD EPYC).", "r²SCAN relaxation of the stack in our DFT code, 10 runs (215 atoms): 287 to 851 s each on 16 vCPUs (AMD EPYC, Intel Xeon)."]}